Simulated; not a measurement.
{"formula": "Cs3Mg2HgCl9", "space_group": "P-3m1", "property": "refractive index and optical absorption", "method": {"name": "r²SCAN+rVV10 by independent particles, moved to HSE06's gap, without excitons, local fields, phonons or spin–orbit coupling", "program": "dft", "known_error": "In our tests on 54 crystals with direct gaps over 1.2 eV, it missed the refractive index measured below the gap by 3% on average, while Abbe numbers were about a quarter too high, and absorption near the edge was often only half the measured."}, "notes": ["If p, d or f levels of Hg form a band edge, spin–orbit coupling mixes them, which can brighten a weak or forbidden transition, though not one that parity forbids.", "The onsets share the error of HSE06's gap. In our tests on 150 semiconductors to which it gave 1 to 4 eV, HSE06 missed the measured gap by 0.3 eV on average, and was up to about 1 eV too narrow in ionic ones.", "The remaining notes are on the crystal's structure and ground state.", "The gap of a halide in r²SCAN+rVV10 is typically 25 to 35% too narrow, by our tests."], "caution": "Some of these results are doubtful; see the notes after them.", "structure": {"cell": {"a": 7.236, "c": 8.88}, "sites": [["Cs", "1a", 0, 0, 0], ["Cs", "2d", "1/3", "2/3", 0.3364], ["Mg", "2d", "1/3", "2/3", 0.8425], ["Hg", "1b", 0, 0, 0.5], ["Cl", "3e", 0.5, 0, 0], ["Cl", "6i", 0.1719, 0.8281, 0.6749]], "relaxed_in": "r²SCAN+rVV10", "starting_structure": "a calculated one from the Alexandria database"}, "values": {"refractive_index_at_long_wavelengths": 1.79, "electronic_permittivity": 3.19, "refractive_index_at_589_nm": 1.82, "birefringence_at_long_wavelengths": 0.0, "birefringence_at_589_nm": 0.001, "abbe_number": 30, "onset_of_direct_absorption_at_1_per_μm_eV": 3.73, "onset_above_band_gap_eV": 0.35, "onset_of_direct_absorption_at_10_per_μm_eV": 4.93, "direct_absorption_at_589_nm_per_μm": 0, "efficiency_of_an_ideal_solar_cell_0.5_μm_thick_by_direct_absorption_percent": 0.5}, "ground_state": {"method": "r²SCAN+rVV10", "program": "dft", "energy_above_hull_meV_per_atom": 16, "magnetic_order": "none"}, "notes_on_the_results": {"notes": ["Every transition is moved up by 0.77 eV, which makes the least direct gap 3.45 eV, as in HSE06. The band gap in HSE06 is 3.39 eV, and without phonons nothing is absorbed between the two.", "The transition across r²SCAN+rVV10's least direct gap, at Γ, is forbidden or nearly so: its Kane energy 2|p|²/m is under 0.01 eV. The first transition at that point whose mean Kane energy is 1 eV or more lies 0.30 eV higher.", "The polarisations' onsets lie close together: their spread, from where one reaches 1 per μm to where all do, is 0.03 eV.", "Up to 10 eV, the mean ε₂, smoothed by 0.1 eV, has peaks of 0.76 at 5.0 eV, 1.7 at 6.4 eV and 4.3 at 9.5 eV.", "Spin–orbit coupling, which is left out, narrows the least direct gap by 0.05 eV, and may move the onsets by as much."]}, "run_times": {"this_property": ["HSE06 single point with band energies (15 atoms, 36 k-points, bands at 3 k-points): 45 s on 16 vCPUs (Intel Xeon).", "r²SCAN+rVV10 single point with independent-particle optics (15 atoms, 4×4×4 k-mesh, 138 bands, k·p interpolation between the k-points): 1.9 min on 4 vCPUs (Intel Xeon).", "r²SCAN+rVV10 single point with independent-particle optics (15 atoms, 4×4×4 k-mesh, 1 k-point for the optics, 32 empty bands): 32 s on 4 vCPUs (Intel Xeon).", "Together these used 22 vCPU-minutes."]}}